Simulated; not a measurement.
{"formula": "TaNb6V", "space_group": "Cmmm", "property": "Bader charges", "method": {"name": "r²SCAN, with Bader's analysis of the density", "program": "our DFT code", "known_error": "In our tests on over 100 crystals, our DFT code's and VASP's mean charges of an element differed by 0.01 e in the median, and by about 0.3 e at most, in perchlorates, where our DFT code's match a calculation with all the electrons."}, "notes": ["A Bader charge is not an oxidation state: in a salt it's usually smaller, and in an alloy it also counts how the atoms share the space.", "Our own script averages the atoms' charges, and gives any maximum of the density on a bond between two like atoms of a non-metal or metalloid to those atoms.", "Electrons between the atoms, as in an electride, count as an atom's unless the density has a maximum there.", "The values leave out spin–orbit coupling.", "The remaining notes are on the crystal's structure and ground state.", "A non-collinear magnetic order, of which none was calculated, may be lower.", "r²SCAN can give a metal moments that are too large, or that the real one lacks, and can choose the wrong order."], "caution": "The crystal's structure or ground state is in some doubt; see the notes after the results.", "values": {"mean_charges_e": {"Ta": -0.28, "Nb": 0.0, "V": 0.26}, "mean_basin_volumes_Å3": {"Ta": 19.5, "Nb": 17.9, "V": 14.1}}, "structure": {"cell": {"a": 6.552, "b": 9.314, "c": 4.622}, "sites": [["Ta", "2a", 0, 0, 0], ["Nb", "4e", 0.25, 0.25, 0], ["Nb", "4h", 0.2545, 0, 0.5], ["Nb", "4j", 0, 0.2501, 0.5], ["V", "2b", 0.5, 0, 0]], "relaxed_in": "r²SCAN", "starting_structure": "a calculated one from the Alexandria database"}, "ground_state": {"method": "r²SCAN", "program": "our DFT code", "energy_above_hull_meV_per_atom": 48, "magnetic_order": "antiferromagnetic"}, "notes_on_the_results": {"notes": ["The remaining notes are on the crystal's structure and ground state.", "In its magnetic order, a distortion shifts atoms by up to 0.01 Å, which is averaged out in the structure that is given."]}, "run_times": {"this_property": ["Our DFT code, r²SCAN single point with Bader charges (32 atoms, 192 k-points, spin-polarised): 5.0 min on 16 vCPUs (AMD EPYC)."]}}